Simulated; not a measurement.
{"property": "adsorption energy beyond DFT", "adsorbate": "MoO2Cl2", "adsorbate_name": "dichlorodioxomolybdenum", "adsorbate_formula": "Cl2MoO2", "surface": "bare Mo(110)", "series": ["Adsorption of compounds of Mo on bare Mo(110), changing the ligands", "Adsorption of MoO2Cl2 on the close-packed faces of bare metals, changing the metal", "Adsorption of MoO2Cl2 on the metals, nitrides and oxides that meet in selective deposition, changing the surface"], "definition": "The energy of the slab with one adsorbate, less those of the relaxed clean slab and the free adsorbate, so that a negative one means binding. It has no zero-point, thermal or spin–orbit term.", "slab": "The slab was cut from the bulk crystal, with 4 atomic layers. The lowest 2 are held at the bulk's places. Its cell has 64 Mo, and one adsorbate on one side, which is 0.89 per nm².", "structures": "A value beyond DFT is from single points on r²SCAN+rVV10's lattice and structures, and not at its own minimum. The structure with the adsorbate is the lowest found in which it stays whole, from poses that learned potentials proposed. Its Mo is bonded to 2 Mo of the surface; 2 of its O are each bonded to 1 Mo of the surface; 2 of its Cl are each bonded to 2 Mo of the surface.", "methods": {"RPA": "Exact exchange and the RPA's correlation on PBEsol's orbitals, with PAW, cutoffs of 570 eV for the orbitals and 200 eV for the response, and the DFT code's own corrections for that cutoff and for the mesh. It takes the whole slab, without spin, in a cell 22 Å high, with a shifted 2×2 mesh, and the free adsorbate in a box. The slab has Fermi–Dirac smearing of 0.1 eV.", "the functionals": "Plane-wave PAW DFT, with a dipole correction and Gaussian smearing of 0.2 eV, extrapolated to none. r²SCAN+rVV10 relaxed the slabs at a cutoff of 570 eV with a Γ-centred 3×3 mesh. rev-vdW-DF2 and vdW-DF2 each relaxed the lowest structure and its references again, with no search of its own (so a looser form may be lower in it) and with the slab scaled to its own lattice, at 510 eV (570 for vdW-DF2). The free adsorbate is in a box, at Γ with 0.01 eV of smearing. The DFT code's cutoffs are the middle of a smooth edge, and its single points have its search for lower electronic states. The slab's runs have no spin, and that with the adsorbate was tested for a magnetic state."}, "known_errors": {"beyond DFT": "This sort of face and adsorbate is unchecked against measurements. Against 16 measured energies of NH₃ and small organic molecules on Cu, Ag, Au and Pt, RPA erred by 0.12 eV (18%) on average, and missed our marks for changes between like cases; r²SCAN+rVV10 erred by 0.22 eV (31%) in the same cases. In tests of convergence alone, a finer mesh or a higher response cutoff moved the RPA by 0.01 eV (1%) on average.", "the functionals": "Against 16 measured energies of NH₃ and small organic molecules on Cu, Ag, Au and Pt, r²SCAN+rVV10 failed our check. It missed them by 0.22 eV on average (31% of their mean), always binding too strongly, and changes between like cases by 0.22 eV (42%). The other methods' errors in the energies were 11% in rev-vdW-DF2, 34% in vdW-DF2 and 55% in RPBE (4 cases). None of those adsorbates had Cl or Mo. Against the RPA on its own structures, on Cu, Ru, Mo and TiN, r²SCAN+rVV10 bound molecules more strongly by 0.42 eV on average (44%, in 38 cases), and atoms and radicals by 0.45 eV (12%, in 17). rev-vdW-DF2 did so by 21% and 13%. In 70 random cases, two searches that were at least as thorough as this one differed by over 0.05 eV in five (by up to 1.2 eV, or about 50%), and in a sixth only one of them found a minimum with the molecule whole. So a lower structure is missed in a few per cent or more. In 25 cases, 1.3 to 2 times the area moved the energy by 0.02 eV on average (1%), and 0.19 at most. On ten metallic faces two more held layers moved CO's and O's energies by 0.06 eV on average (2%), and by 0.13 at most."}, "notes": ["In r²SCAN+rVV10 the search also met a lower product of a reaction, so the whole adsorbate is at best metastable."], "doubts": ["Some of these results are doubtful; see the notes after them."], "adsorption_energy_eV": {"RPA": -4.53, "r²SCAN+rVV10": -4.91, "rev-vdW-DF2": -4.45, "vdW-DF2": -3.43}, "agreement": "All the methods agree on the sign.", "structure": {"about": "In Å, from the slab's nearest atom, with z along the outward normal.", "cell_ang": [[10.891, 0.0, 0.0], [-3.63, 10.268, 0.0], [0.0, 0.0, 28.0]], "adsorbate": ["Mo -2.26 -1.26 1.57", "O -4.02 -2.19 1.76", "O -0.49 -0.34 1.76", "Cl -3.38 1.01 1.80", "Cl -1.13 -3.53 1.80"], "nearest_atoms_of_the_slab": ["Mo 0.00 0.00 0.00", "Mo -4.51 -2.53 0.00", "Mo -2.74 0.05 -0.48", "Mo -1.77 -2.58 -0.48", "Mo -3.67 2.60 -0.37", "Mo -0.84 -5.13 -0.37", "Mo 0.97 -2.57 -0.45", "Mo -5.48 0.04 -0.45", "Mo -0.86 2.58 -0.47", "Mo -3.65 -5.11 -0.47", "Mo 2.69 0.03 -0.41", "Mo -7.20 -2.56 -0.41"]}, "notes_on_the_results": {"doubts": ["It counts as whole, but has 2 Mo–O bonds stretched by over 18%, and so has gone part of the way to a reaction."]}, "run_times": ["the RPA on PBEsol's orbitals, in the DFT code (69 atoms): 213 s on one H100.", "the RPA on PBEsol's orbitals, in the DFT code (64 atoms): 167 s on one H200.", "the RPA on PBEsol's orbitals, for the free adsorbate, in the DFT code (5 atoms): 26 s on one H200."]}